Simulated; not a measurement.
{"formula": "SmCd", "space_group": "Pm-3m", "property": "surface energy and work function", "of": {"face": "(1 1 0)", "termination": "SmCd, with SmCd at 2.68 Å beneath it as cut"}, "method": {"name": "r²SCAN on a slab", "program": "our DFT code", "known_error": "In our r²SCAN tests on four faces of Fe and Ni, work functions were 0.25 to 1.0 eV too low, and Fe's mean surface energy matched measurement; other magnets' are untested."}, "notes": ["The slab was started in the crystal's magnetic order, and no other was tried at the face.", "The surface stress is rough: in our test on one face of a metal, it went from 0.8 to 1.9 N/m with the mesh and the thickness.", "The cut breaks 19.7 Sm–Cd (3.28 Å) and 9.8 Sm–Sm (3.79 Å) bonds per nm², for the two new faces together.", "The slab is bare and stoichiometric. A learned potential (PET-OMat) chose its cut and starting positions, from which r²SCAN relaxed it. A reconstruction may have been missed, and no other thickness was tried.", "The remaining notes are on the crystal's structure and ground state.", "Sm is calculated as trivalent, with its 4f electrons held in the core, so their moment and levels are left out. Its PAW file is pslibrary's, regenerated with an added f projector that was set by agreement with VASP."], "caution": "The crystal's structure or ground state is in some doubt; see the notes after the results.", "values": {"surface_energy_J_per_m2": 0.94, "work_function_eV": 3.46, "tensile_surface_stress_averaged_over_directions_N_per_m": 1.0, "outer_atoms_move_out_from_slab_middle_A": {"Cd": -0.12, "Sm": 0.01}}, "structure": {"cell": {"a": 3.792}, "sites": [["Sm", "1a", 0, 0, 0], ["Cd", "1b", 0.5, 0.5, 0.5]], "relaxed_in": "r²SCAN", "starting_structure": "a measured one from the Crystallography Open Database", "slab": {"atoms": 12, "thickness_A": 16.1, "surface_cell": {"a": 3.79, "b": 5.36, "gamma": 90.0}}}, "ground_state": {"method": "r²SCAN", "program": "our DFT code", "energy_above_hull_meV_per_atom": 0, "magnetic_order_without_4f_moments": "ferromagnetic"}, "notes_on_the_results": {"notes": ["The remaining notes are on the crystal's structure and ground state.", "DFT often gives a metal weak moments, outside its 4f shells, that the real one lacks, so this one's may not be real. In the real crystal, ordered 4f spins can induce such weak moments, and set their order."]}, "run_times": {"this_property": ["The learned potential PET-OMat, first guess at the structure, which DFT may not use (2 atoms): 11 s on 4 vCPUs (AMD EPYC).", "The learned potential PET-OMat, screening and relaxations of candidate slabs, 3 runs (at most 96 atoms): from 23 s (1 face) to 35 s (8 faces) on 16 vCPUs (AMD EPYC), summing to 84 s.", "Our DFT code, r²SCAN relaxation in a fixed cell, 4 runs (spin-polarised, cell with vacuum): from 31 s (8 atoms, 100 k-points, 4 steps) to 3.2 min (28 atoms, 28 k-points, 5 steps) on 16 vCPUs (AMD EPYC), summing to 4.8 min.", "Our DFT code, r²SCAN single point, 3 runs (spin-polarised, cell with vacuum): from 63 s (14 atoms, 121 k-points) to 4.0 min (28 atoms, 66 k-points) on 16 vCPUs (AMD EPYC), summing to 6.2 min.", "Our DFT code, r²SCAN single point, 5 runs (spin-polarised): from 31 s (2 atoms, 4,050 k-points) to 3.0 min (4 atoms, 1,980 k-points) on 4 vCPUs (AMD EPYC), summing to 8.8 min.", "Together these used 3.9 vCPU-hours.", "These runs were for 4 cuts of its faces together."]}}